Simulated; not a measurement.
{"material": "Os on H-terminated diamond(001)", "family": "contacts to diamond", "design": {"semiconductor": "diamond", "face": "(001)", "contact": "Os", "termination": "H"}, "name": "Os on H-terminated diamond(001)", "semiconductor": "diamond", "semiconductor_face": "(001)", "contact": "Os", "contact_structure": "hcp", "contact_space_group": "P6_3/mmc", "spin": "none, so any magnetic order is left out", "terminating_element": "H", "segregated_element": null, "method": "Periodic cells of alternating semiconductor and contact, each with two interfaces and its own orientation of the contact, which takes the strain. The learned potential PET-MAD chose each cell's endings and arrangement. Our DFT code then relaxed all but the semiconductor's middle in r²SCAN (PAW, 480 eV). The shape in which cell 2 was searched couldn't hold the diamond's dimers in straight rows, so after its relaxation it was doubled, its dimers were aligned, and the potential and then r²SCAN relaxed it again, on the same k-points. A barrier joins r²SCAN's Fermi level to the bulk's HSE06 band edges through the electrostatic potential in that middle, with spin–orbit coupling in the valence edge. It and the interface energy are means of the cell's two interfaces. The interface energy is against the bulk semiconductor and the strained contact, whose strain energy is the learned potential's, at the chemical potentials given, which are in the middle of any range that is left free, and against the pure element for any added atoms. That with no reservoir has each cell at the potentials that favour it least, of those that the two crystals allow. A relaxation has settled once its forces are under 0.12 eV/Å and the next step promises under 0.03 eV, or once they are under 0.35 eV/Å and two steps have gained under 0.03 eV.", "check_against_measurements": {"summary": "This method failed its comparison with measurements on such contacts. Against published hole barriers of 38 contacts on bare or terminated diamond, it was 0.62 eV off (root mean square), and 0.31 eV too high on average. The difference between two contacts or terminations was 0.66 eV off, which ties with the 0.67 eV of predicting none. Compounds and interface energies are unchecked. That comparison came before terminated faces were made to keep their order, and a rerun of most of those cases was no better. The calculated gap is 5.30 eV, against a measured 5.47 (as quoted by Baumann and Nemanich, Journal of Applied Physics 83, 2072, 1998). So these values are this method's, and aren't known to be a real contact's.", "properties": {}}, "notes": ["every interface is clean and at 0 K; the search lets the outer 3 to 4 Å of each crystal mix, which for a reactive metal can take up most or all of the contact, as that may be only 11 Å thick", "the search is short and can miss the lowest arrangement, and the barriers have no image lowering or band bending", "the k-mesh is shifted to leave out the zone's centre, so states at a band's very edge aren't sampled; a negative barrier means that the Fermi level lies in the band, and its size is rough", "VASP supplied the band edges' small steps from the k-mesh to the true extrema, and the spin–orbit shift", "each face has one terminating atom for each of its outer atoms, and the search favoured arrangements that keep that layer on it under the contact"], "caution": "Some of these results are doubtful; see the notes after them.", "electron_barrier_eV": 4.91, "hole_barrier_eV": 0.38, "hse06_band_gap_eV": 5.3, "interface_energy_J_per_m2": 3.85, "interface_energy_with_no_reservoir_J_per_m2": 3.85, "values_are": "means over the cells", "cells_without_a_result": 0, "barrier_standard_error_eV": 0.1, "barrier_standard_error_is": "from the 0.14 eV by which such a contact's cells usually scatter", "chemical_potentials_against_the_elements_eV": {"C": 0.0, "Os": 0.0}, "cells": [{"contact_face": "(10-11)", "contact_strains_percent": [-0.7, -5.3], "area_angstrom2": 50.7, "formula": "C160H16Os56", "electron_barrier_eV": 4.93, "hole_barrier_eV": 0.36, "interface_energy_J_per_m2": 3.88, "rough_electron_barriers_at_the_semiconductors_upper_and_lower_faces_from_the_field_in_its_middle_eV": [4.88, 4.99], "k_mesh": [6, 4, 1], "largest_force_eV_per_angstrom": 0.316, "relaxation_settled": true, "thickest_mixed_layer_angstrom": 0.0, "contact_atoms": 56, "contact_atoms_over_3.6_angstrom_from_the_semiconductors": 56, "structure_from_the_learned_potential": {"lattice_angstrom": [[-5.035, 0.0, 0.0], [-2.518, -10.071, 0.0], [-2.039, -4.142, 37.357]], "species": ["Os", "Os", "Os", "Os", "Os", "Os", "Os", "Os", "Os", "Os", "Os", "Os", "Os", "Os", "Os", "Os", "H", "H", "H", "H", "H", "H", "H", "H", "C", "C", "C", "C", "C", "C", "C", "C", "C", "C", "C", "C", "C", "C", "C", "C", "C", "C", "C", "C", "C", "C", "C", "C", "C", "C", "C", "C", "C", "C", "C", "C", "C", "C", "C", "C", "C", "C", "C", "C", "C", "C", "C", "C", "C", "C", "C", "C", "C", "C", "C", "C", "C", "C", "C", "C", "C", "C", "C", "C", "C", "C", "C", "C", "C", "C", "C", "C", "C", "C", "C", "C", "C", "C", "C", "C", "C", "C", "C", "C", "C", "C", "C", "C", "C", "C", "C", "C", "C", "C", "C", "C", "C", "C", "C", "C", "C", "C", "C", "C", "C", "C", "C", "C", "C", "C", "C", "C", "C", "C", "C", "C", "C", "C", "C", "C", "C", "C", "C", "C", "C", "C", "C", "C", "C", "C", "C", "C", "C", "C", "C", "C", "C", "C", "C", "C", "C", "C", "C", "C", "C", "C", "C", "C", "C", "C", "C", "C", "C", "C", "C", "C", "C", "C", "C", "C", "C", "C", "C", "C", "H", "H", "H", "H", "H", "H", "H", "H", "Os", "Os", "Os", "Os", "Os", "Os", "Os", "Os", "Os", "Os", "Os", "Os", "Os", "Os", "Os", "Os", "Os", "Os", "Os", "Os", "Os", "Os", "Os", "Os", "Os", "Os", "Os", "Os", "Os", "Os", "Os", "Os", "Os", "Os", "Os", "Os", "Os", "Os", "Os", "Os"], "cartesian_positions_angstrom": [[-3.92, -7.106, -14.165], [-3.291, -9.624, -14.163], [-4.55, -4.588, -14.162], [-5.18, -2.071, -14.161], [-2.014, -3.905, -13.871], [-6.42, -6.423, -13.872], [-5.79, -8.941, -13.872], [-2.643, -1.387, -13.869], [-2.557, -8.094, -12.104], [-3.817, -3.059, -12.102], [-3.188, -5.577, -12.103], [-4.448, -0.542, -12.102], [-5.053, -7.398, -11.832], [-5.685, -4.882, -11.827], [-4.425, -9.916, -11.827], [-1.278, -2.363, -11.826], [-1.256, -5.018, -8.95], [-1.26, -2.544, -8.948], [-6.284, -10.04, -8.944], [-3.773, -7.582, -8.94], [-3.787, -10.056, -8.938], [-3.777, -5.023, -8.941], [-3.782, -2.541, -8.945], [-6.298, -7.563, -8.935], [-1.259, -4.587, -7.944], [-6.291, -9.615, -7.938], [-3.774, -4.588, -7.94], [-1.256, -2.968, -7.938], [-3.773, -2.977, -7.944], [-3.778, -8.004, -7.933], [-3.776, -9.62, -7.935], [-6.298, -8.002, -7.934], [-2.518, -4.944, -7.132], [-2.512, -9.969, -7.128], [-5.036, -9.975, -7.127], [-5.028, -2.608, -7.133], [-2.519, -2.616, -7.131], [-5.033, -4.943, -7.135], [-2.521, -7.65, -7.123], [-5.038, -7.649, -7.128], [-2.517, -1.262, -6.319], [-2.518, -6.295, -6.314], [-5.041, -6.295, -6.319], [-5.035, -1.254, -6.32], [-2.517, -3.78, -6.144], [-2.518, -8.813, -6.134], [-5.031, -3.777, -6.145], [-5.038, -8.81, -6.138], [-1.256, -1.256, -5.39], [-6.294, -6.298, -5.384], [-3.782, -6.291, -5.385], [-3.776, -1.254, -5.385], [-3.773, -3.778, -5.29], [-6.296, -8.816, -5.283], [-3.779, -8.811, -5.288], [-1.259, -3.776, -5.291], [-1.26, -2.505, -4.451], [-3.775, -7.546, -4.447], [-6.295, -7.545, -4.445], [-1.259, -0.009, -4.448], [-3.777, -5.041, -4.444], [-6.295, -5.046, -4.448], [-3.776, -0.009, -4.44], [-3.776, -2.509, -4.45], [-5.036, -10.071, -3.561], [-5.036, -7.553, -3.561], [-5.036, -5.036, -3.561], [-2.518, -10.071, -3.561], [-2.518, -7.553, -3.561], [-2.518, -5.036, -3.561], [-2.518, -2.518, -3.561], [-5.036, -2.518, -3.561], [-5.036, -8.812, -2.67], [-5.036, -6.294, -2.67], [-5.036, -3.777, -2.67], [-2.518, -8.812, -2.67], [-2.518, -6.294, -2.67], [-2.518, -3.777, -2.67], [-2.518, -1.259, -2.67], [-5.036, -1.259, -2.67], [-1.259, -1.259, -1.78], [-3.777, -8.812, -1.78], [-3.777, -6.294, -1.78], [-3.777, -1.259, -1.78], [-6.294, -8.812, -1.78], [-6.294, -6.294, -1.78], [-1.259, -3.777, -1.78], [-3.777, -3.777, -1.78], [-3.777, -10.071, -0.89], [-3.777, -7.553, -0.89], [-3.777, -5.036, -0.89], [-3.777, 0.0, -0.89], [-6.294, -7.553, -0.89], [-6.294, -5.036, -0.89], [-1.259, -2.518, -0.89], [-3.777, -2.518, -0.89], [-5.036, -2.518, 0.0], [-2.518, -10.071, 0.0], [-2.518, -7.553, 0.0], [-2.518, -2.518, 0.0], [-5.036, -10.071, 0.0], [-5.036, -7.553, 0.0], [-5.036, -5.036, 0.0], [-2.518, -5.036, 0.0], [-5.036, -1.259, 0.89], [-2.518, -8.812, 0.89], [-2.518, -6.294, 0.89], [-2.518, -1.259, 0.89], [-5.036, -8.812, 0.89], [-5.036, -6.294, 0.89], [-5.036, -3.777, 0.89], [-2.518, -3.777, 0.89], [-3.777, -3.777, 1.78], [-3.777, -1.259, 1.78], [-6.294, -8.812, 1.78], [-1.259, -3.777, 1.78], [-1.259, -1.259, 1.78], [-3.777, -8.812, 1.78], [-3.777, -6.294, 1.78], [-6.294, -6.294, 1.78], [-3.777, -2.518, 2.67], [-6.294, -10.071, 2.67], [-6.294, -7.553, 2.67], [-1.259, -2.518, 2.67], [-3.777, -10.071, 2.67], [-3.777, -7.553, 2.67], [-3.777, -5.036, 2.67], [-1.259, -5.036, 2.67], [-2.518, -5.036, 3.561], [-2.518, -2.518, 3.561], [-5.036, -10.071, 3.561], [-5.036, -5.036, 3.561], [-5.036, -2.518, 3.561], [-2.518, -10.071, 3.561], [-2.518, -7.553, 3.561], [-5.036, -7.553, 3.561], [-5.038, -1.248, 4.451], [-2.522, -3.792, 4.448], [-2.522, -1.245, 4.45], [-5.035, -8.826, 4.447], [-2.519, -8.827, 4.447], [-5.033, -6.28, 4.449], [-5.039, -3.788, 4.449], [-2.516, -6.279, 4.446], [-3.781, -1.247, 5.341], [-1.261, -1.246, 5.338], [-6.294, -6.281, 5.338], [-1.265, -3.787, 5.338], [-3.776, -8.826, 5.337], [-6.294, -8.827, 5.336], [-3.779, -3.79, 5.34], [-3.773, -6.279, 5.336], [-6.295, -7.555, 6.174], [-1.258, -2.516, 6.179], [-3.777, -7.553, 6.176], [-3.783, -2.519, 6.176], [-6.294, -5.031, 6.277], [-3.778, -10.073, 6.28], [-3.78, -0.002, 6.28], [-3.774, -5.035, 6.28], [-2.522, -2.52, 7.027], [-2.517, -7.549, 7.025], [-5.038, -7.557, 7.021], [-5.037, -2.517, 7.029], [-2.516, -5.034, 7.207], [-2.52, -0.003, 7.204], [-2.52, -10.073, 7.204], [-5.036, -5.036, 7.205], [-2.526, -8.717, 8.012], [-2.52, -1.355, 8.019], [-5.04, -8.719, 8.013], [-5.038, -6.393, 8.013], [-2.517, -3.685, 8.015], [-5.036, -3.68, 8.018], [-5.038, -1.352, 8.018], [-2.522, -6.386, 8.012], [-1.265, -3.325, 8.828], [-3.778, -1.711, 8.826], [-3.785, -8.365, 8.826], [-6.299, -8.356, 8.817], [-1.26, -1.709, 8.825], [-3.776, -6.751, 8.82], [-3.772, -3.327, 8.825], [-6.301, -6.744, 8.822], [-1.269, -3.752, 9.834], [-3.786, -8.804, 9.825], [-6.302, -8.785, 9.823], [-3.775, -1.279, 9.834], [-1.262, -1.273, 9.826], [-3.779, -6.317, 9.824], [-6.297, -6.315, 9.827], [-3.764, -3.763, 9.831], [-3.486, -3.878, 12.643], [-4.114, -1.358, 12.641], [-2.857, -6.396, 12.644], [-2.228, -8.913, 12.645], [-5.353, -5.697, 12.92], [-1.576, -0.661, 12.92], [-0.946, -3.179, 12.92], [-4.725, -8.215, 12.921], [-2.123, -4.849, 14.684], [-2.751, -2.331, 14.684], [-5.899, -9.885, 14.685], [-6.529, -7.366, 14.686], [-5.25, -1.648, 14.978], [-4.621, -4.166, 14.978], [-3.362, -9.202, 14.979], [-3.992, -6.684, 14.98], [-5.743, -5.814, 16.798], [-1.337, -3.297, 16.797], [-5.114, -8.332, 16.798], [-1.967, -0.779, 16.798], [-3.221, -5.138, 17.14], [-3.851, -2.62, 17.139], [-2.592, -7.655, 17.14], [-4.48, -0.102, 17.14], [-4.351, -6.786, 18.92], [-4.98, -4.268, 18.919], [-3.721, -9.304, 18.919], [-0.574, -1.751, 18.919], [-1.825, -6.11, 19.253], [-2.454, -3.593, 19.252], [-6.231, -8.628, 19.253], [-3.084, -1.075, 19.252], [-2.953, -7.758, 21.033], [-3.582, -5.24, 21.033], [-4.841, -0.205, 21.032], [-4.211, -2.723, 21.032], [-5.466, -7.081, 21.376], [-1.06, -4.564, 21.375], [-4.836, -9.599, 21.374], [-1.689, -2.046, 21.374]]}, "structure_relaxed_in_r2scan": {"lattice_angstrom": [[-5.035, 0.0, 0.0], [-2.518, -10.071, 0.0], [-1.998, -4.112, 37.461]], "species": ["Os", "Os", "Os", "Os", "Os", "Os", "Os", "Os", "Os", "Os", "Os", "Os", "Os", "Os", "Os", "Os", "H", "H", "H", "H", "H", "H", "H", "H", "C", "C", "C", "C", "C", "C", "C", "C", "C", "C", "C", "C", "C", "C", "C", "C", "C", "C", "C", "C", "C", "C", "C", "C", "C", "C", "C", "C", "C", "C", "C", "C", "C", "C", "C", "C", "C", "C", "C", "C", "C", "C", "C", "C", "C", "C", "C", "C", "C", "C", "C", "C", "C", "C", "C", "C", "C", "C", "C", "C", "C", "C", "C", "C", "C", "C", "C", "C", "C", "C", "C", "C", "C", "C", "C", "C", "C", "C", "C", "C", "C", "C", "C", "C", "C", "C", "C", "C", "C", "C", "C", "C", "C", "C", "C", "C", "C", "C", "C", "C", "C", "C", "C", "C", "C", "C", "C", "C", "C", "C", "C", "C", "C", "C", "C", "C", "C", "C", "C", "C", "C", "C", "C", "C", "C", "C", "C", "C", "C", "C", "C", "C", "C", "C", "C", "C", "C", "C", "C", "C", "C", "C", "C", "C", "C", "C", "C", "C", "C", "C", "C", "C", "C", "C", "C", "C", "C", "C", "C", "C", "H", "H", "H", "H", "H", "H", "H", "H", "Os", "Os", "Os", "Os", "Os", "Os", "Os", "Os", "Os", "Os", "Os", "Os", "Os", "Os", "Os", "Os", "Os", "Os", "Os", "Os", "Os", "Os", "Os", "Os", "Os", "Os", "Os", "Os", "Os", "Os", "Os", "Os", "Os", "Os", "Os", "Os", "Os", "Os", "Os", "Os"], "cartesian_positions_angstrom": [[-3.94, -7.129, -14.214], [-3.311, -9.646, -14.214], [-4.57, -4.611, -14.213], [-5.199, -2.094, -14.213], [-2.037, -3.925, -13.912], [-6.443, -6.443, -13.914], [-5.814, -8.961, -13.913], [-2.666, -1.408, -13.913], [-2.531, -8.107, -12.168], [-3.791, -3.072, -12.165], [-3.162, -5.589, -12.166], [-4.419, -0.553, -12.165], [-5.023, -7.405, -11.896], [-5.655, -4.888, -11.894], [-4.394, -9.922, -11.895], [-1.247, -2.369, -11.894], [-1.26, -5.012, -8.956], [-1.26, -2.538, -8.952], [-6.293, -10.05, -8.956], [-3.773, -7.579, -8.941], [-3.777, -10.052, -8.951], [-3.776, -5.005, -8.941], [-3.778, -2.534, -8.951], [-6.297, -7.581, -8.95], [-1.258, -4.585, -7.946], [-6.294, -9.626, -7.948], [-3.776, -4.581, -7.933], [-1.26, -2.965, -7.941], [-3.777, -2.96, -7.944], [-3.774, -8.003, -7.932], [-3.778, -9.624, -7.942], [-6.295, -8.005, -7.94], [-2.514, -4.942, -7.131], [-2.517, -9.978, -7.135], [-5.037, -9.983, -7.134], [-5.037, -2.604, -7.134], [-2.519, -2.606, -7.132], [-5.038, -4.942, -7.131], [-2.515, -7.641, -7.127], [-5.037, -7.648, -7.128], [-2.519, -1.258, -6.318], [-2.518, -6.29, -6.319], [-5.035, -6.295, -6.325], [-5.036, -1.256, -6.322], [-2.521, -3.774, -6.141], [-2.517, -8.812, -6.141], [-5.035, -3.773, -6.142], [-5.034, -8.818, -6.14], [-1.258, -1.26, -5.392], [-6.292, -6.294, -5.395], [-3.779, -6.295, -5.393], [-3.779, -1.254, -5.392], [-3.778, -3.775, -5.289], [-6.294, -8.81, -5.292], [-3.775, -8.811, -5.291], [-1.26, -3.78, -5.294], [-1.259, -2.512, -4.452], [-3.776, -7.544, -4.449], [-6.294, -7.542, -4.45], [-1.259, -0.009, -4.451], [-3.776, -5.045, -4.45], [-6.294, -5.046, -4.45], [-3.776, -0.006, -4.449], [-3.776, -2.505, -4.451], [-5.036, -10.071, -3.561], [-5.036, -7.553, -3.561], [-5.036, -5.036, -3.561], [-2.518, -10.071, -3.561], [-2.518, -7.553, -3.561], [-2.518, -5.036, -3.561], [-2.518, -2.518, -3.561], [-5.036, -2.518, -3.561], [-5.036, -8.812, -2.67], [-5.036, -6.294, -2.67], [-5.036, -3.777, -2.67], [-2.518, -8.812, -2.67], [-2.518, -6.294, -2.67], [-2.518, -3.777, -2.67], [-2.518, -1.259, -2.67], [-5.036, -1.259, -2.67], [-1.259, -1.259, -1.78], [-3.777, -8.812, -1.78], [-3.777, -6.294, -1.78], [-3.777, -1.259, -1.78], [-6.294, -8.812, -1.78], [-6.294, -6.294, -1.78], [-1.259, -3.777, -1.78], [-3.777, -3.777, -1.78], [-3.777, -10.071, -0.89], [-3.777, -7.553, -0.89], [-3.777, -5.036, -0.89], [-3.777, 0.0, -0.89], [-6.294, -7.553, -0.89], [-6.294, -5.036, -0.89], [-1.259, -2.518, -0.89], [-3.777, -2.518, -0.89], [-5.036, -2.518, 0.0], [-2.518, -10.071, 0.0], [-2.518, -7.553, 0.0], [-2.518, -2.518, 0.0], [-5.036, -10.071, 0.0], [-5.036, -7.553, 0.0], [-5.036, -5.036, 0.0], [-2.518, -5.036, 0.0], [-5.036, -1.259, 0.89], [-2.518, -8.812, 0.89], [-2.518, -6.294, 0.89], [-2.518, -1.259, 0.89], [-5.036, -8.812, 0.89], [-5.036, -6.294, 0.89], [-5.036, -3.777, 0.89], [-2.518, -3.777, 0.89], [-3.777, -3.777, 1.78], [-3.777, -1.259, 1.78], [-6.294, -8.812, 1.78], [-1.259, -3.777, 1.78], [-1.259, -1.259, 1.78], [-3.777, -8.812, 1.78], [-3.777, -6.294, 1.78], [-6.294, -6.294, 1.78], [-3.777, -2.518, 2.67], [-6.294, -10.071, 2.67], [-6.294, -7.553, 2.67], [-1.259, -2.518, 2.67], [-3.777, -10.071, 2.67], [-3.777, -7.553, 2.67], [-3.777, -5.036, 2.67], [-1.259, -5.036, 2.67], [-2.518, -5.036, 3.561], [-2.518, -2.518, 3.561], [-5.036, -10.071, 3.561], [-5.036, -5.036, 3.561], [-5.036, -2.518, 3.561], [-2.518, -10.071, 3.561], [-2.518, -7.553, 3.561], [-5.036, -7.553, 3.561], [-5.035, -1.246, 4.451], [-2.517, -3.791, 4.451], [-2.516, -1.245, 4.451], [-5.034, -8.826, 4.451], [-2.518, -8.826, 4.45], [-5.036, -6.28, 4.45], [-5.034, -3.79, 4.45], [-2.519, -6.28, 4.45], [-3.776, -1.244, 5.34], [-1.258, -1.243, 5.341], [-6.296, -6.28, 5.339], [-1.258, -3.789, 5.339], [-3.776, -8.824, 5.341], [-6.294, -8.826, 5.34], [-3.776, -3.792, 5.341], [-3.777, -6.282, 5.34], [-6.295, -7.553, 6.177], [-1.26, -2.516, 6.178], [-3.778, -7.553, 6.181], [-3.777, -2.518, 6.176], [-6.298, -5.034, 6.283], [-3.774, -10.07, 6.288], [-3.774, 0.0, 6.286], [-3.775, -5.038, 6.287], [-2.519, -2.514, 7.029], [-2.517, -7.558, 7.029], [-5.038, -7.555, 7.03], [-5.035, -2.516, 7.027], [-2.518, -5.037, 7.215], [-2.516, 0.003, 7.214], [-2.515, -10.072, 7.214], [-5.038, -5.033, 7.209], [-2.52, -8.724, 8.024], [-2.515, -1.347, 8.022], [-5.034, -8.72, 8.025], [-5.034, -6.383, 8.017], [-2.519, -3.684, 8.017], [-5.038, -3.684, 8.019], [-5.037, -1.351, 8.022], [-2.521, -6.389, 8.018], [-1.262, -3.324, 8.827], [-3.775, -1.705, 8.829], [-3.776, -8.371, 8.838], [-6.296, -8.368, 8.833], [-1.259, -1.704, 8.834], [-3.778, -6.751, 8.825], [-3.778, -3.324, 8.825], [-6.294, -6.748, 8.82], [-1.262, -3.748, 9.835], [-3.776, -8.797, 9.845], [-6.294, -8.796, 9.842], [-3.773, -1.277, 9.84], [-1.259, -1.278, 9.842], [-3.78, -6.326, 9.835], [-6.294, -6.324, 9.829], [-3.779, -3.751, 9.835], [-3.538, -3.888, 12.724], [-4.164, -1.368, 12.723], [-2.908, -6.405, 12.726], [-2.277, -8.922, 12.726], [-5.4, -5.703, 12.997], [-1.622, -0.667, 12.996], [-0.993, -3.185, 12.996], [-4.769, -8.22, 12.999], [-2.118, -4.848, 14.743], [-2.746, -2.33, 14.742], [-5.894, -9.884, 14.744], [-6.523, -7.366, 14.744], [-5.248, -1.645, 15.042], [-4.62, -4.162, 15.043], [-3.36, -9.198, 15.044], [-3.99, -6.68, 15.044], [-5.74, -5.81, 16.868], [-1.334, -3.292, 16.868], [-5.11, -8.328, 16.868], [-1.963, -0.774, 16.868], [-3.212, -5.132, 17.198], [-3.841, -2.615, 17.198], [-2.582, -7.65, 17.198], [-4.47, -0.097, 17.198], [-4.339, -6.781, 18.972], [-4.968, -4.264, 18.972], [-3.71, -9.299, 18.972], [-0.562, -1.746, 18.972], [-1.813, -6.104, 19.319], [-2.443, -3.587, 19.318], [-6.219, -8.622, 19.319], [-3.072, -1.069, 19.319], [-2.941, -7.753, 21.093], [-3.57, -5.236, 21.093], [-4.829, -0.2, 21.092], [-4.2, -2.718, 21.092], [-5.448, -7.076, 21.423], [-1.042, -4.558, 21.423], [-4.819, -9.594, 21.423], [-1.671, -2.04, 21.422]]}}, {"contact_face": "(10-11)", "contact_strains_percent": [-0.3, -5.7], "area_angstrom2": 76.1, "formula": "C264H24Os84", "electron_barrier_eV": 4.89, "hole_barrier_eV": 0.41, "interface_energy_J_per_m2": 3.82, "rough_electron_barriers_at_the_semiconductors_upper_and_lower_faces_from_the_field_in_its_middle_eV": [4.84, 4.94], "k_mesh": [6, 2, 1], "largest_force_eV_per_angstrom": 0.154, "relaxation_settled": true, "thickest_mixed_layer_angstrom": 0.0, "contact_atoms": 84, "contact_atoms_over_3.6_angstrom_from_the_semiconductors": 84, "structure_from_the_learned_potential": {"lattice_angstrom": [[-5.035, 0.0, 0.0], [-5.035, -15.106, 0.0], [1.364, 3.515, 39.104]], "species": ["Os", "Os", "Os", "Os", "Os", "Os", "Os", "Os", "Os", "Os", "Os", "Os", "H", "H", "H", "H", "H", "H", "C", "C", "C", "C", "C", "C", "C", "C", "C", "C", "C", "C", "C", "C", "C", "C", "C", "C", "C", "C", "C", "C", "C", "C", "C", "C", "C", "C", "C", "C", "C", "C", "C", "C", "C", "C", "C", "C", "C", "C", "C", "C", "C", "C", "C", "C", "C", "C", "C", "C", "C", "C", "C", "C", "C", "C", "C", "C", "C", "C", "C", "C", "C", "C", "C", "C", "C", "C", "C", "C", "C", "C", "C", "C", "C", "C", "C", "C", "C", "C", "C", "C", "C", "C", "C", "C", "C", "C", "C", "C", "C", "C", "C", "C", "C", "C", "C", "C", "C", "C", "C", "C", "C", "C", "C", "C", "C", "C", "C", "C", "C", "C", "C", "C", "C", "C", "C", "C", "C", "C", "C", "C", "C", "C", "C", "C", "C", "C", "C", "C", "C", "C", "H", "H", "H", "H", "H", "H", "Os", "Os", "Os", "Os", "Os", "Os", "Os", "Os", "Os", "Os", "Os", "Os", "Os", "Os", "Os", "Os", "Os", "Os", "Os", "Os", "Os", "Os", "Os", "Os", "Os", "Os", "Os", "Os", "Os", "Os", "Os", "Os", "Os", "Os", "Os", "Os", "Os", "Os", "Os", "Os", "Os", "Os", "H", "H", "H", "H", "H", "H", "C", "C", "C", "C", "C", "C", "C", "C", "C", "C", "C", "C", "C", "C", "C", "C", "C", "C", "C", "C", "C", "C", "C", "C", "C", "C", "C", "C", "C", "C", "C", "C", "C", "C", "C", "C", "C", "C", "C", "C", "C", "C", "C", "C", "C", "C", "C", "C", "C", "C", "C", "C", "C", "C", "C", "C", "C", "C", "C", "C", "C", "C", "C", "C", "C", "C", "C", "C", "C", "C", "C", "C", "C", "C", "C", "C", "C", "C", "C", "C", "C", "C", "C", "C", "C", "C", "C", "C", "C", "C", "C", "C", "C", "C", "C", "C", "C", "C", "C", "C", "C", "C", "C", "C", "C", "C", "C", "C", "C", "C", "C", "C", "C", "C", "C", "C", "C", "C", "C", "C", "C", "C", "C", "C", "C", "C", "C", "C", "C", "C", "C", "C", "H", "H", "H", "H", "H", "H", "Os", "Os", "Os", "Os", "Os", "Os", "Os", "Os", "Os", "Os", "Os", "Os", "Os", "Os", "Os", "Os", "Os", "Os", "Os", "Os", "Os", "Os", "Os", "Os", "Os", "Os", "Os", "Os", "Os", "Os"], "cartesian_positions_angstrom": [[-6.694, -5.918, -15.019], [-2.498, -3.4, -15.019], [-3.336, -0.882, -15.021], [-4.201, -5.269, -14.724], [-0.842, -0.234, -14.726], [-5.04, -2.752, -14.724], [-6.119, -4.363, -12.949], [-5.278, -6.881, -12.95], [-1.922, -1.846, -12.95], [-2.772, -6.266, -12.67], [-3.612, -3.747, -12.668], [-4.448, -1.228, -12.673], [-6.316, -6.293, -9.831], [-3.754, -6.296, -9.837], [-3.749, -3.773, -9.832], [-1.288, -1.254, -9.839], [-3.758, -1.254, -9.838], [-6.314, -3.776, -9.835], [-6.746, -6.296, -8.826], [-1.714, -1.255, -8.832], [-3.325, -6.299, -8.829], [-3.328, -1.256, -8.831], [-6.744, -3.778, -8.829], [-3.32, -3.776, -8.821], [-3.683, -2.519, -8.019], [-1.358, -2.519, -8.02], [-1.355, 0.008, -8.019], [-3.679, -5.038, -8.017], [-6.388, -7.554, -8.016], [-6.39, -5.036, -8.017], [-2.52, -2.519, -7.028], [-2.518, 0.003, -7.03], [-5.036, -5.041, -7.204], [-2.516, -5.037, -7.026], [-5.038, -2.526, -7.206], [-2.519, -7.556, -7.025], [-2.519, -1.258, -6.178], [-5.036, -6.302, -6.28], [-2.519, -3.778, -6.179], [-2.517, -6.295, -6.174], [-5.038, -3.779, -6.278], [-5.036, -1.259, -6.284], [-3.787, -6.296, -5.336], [-3.789, -1.26, -5.339], [-1.248, -1.259, -5.34], [-6.283, -6.296, -5.335], [-3.794, -3.777, -5.338], [-1.246, -3.777, -5.337], [-6.285, -5.037, -4.45], [-1.247, -0.002, -4.449], [-3.786, -5.037, -4.45], [-3.788, -0.002, -4.449], [-1.247, -2.516, -4.449], [-3.788, -2.517, -4.448], [-5.036, -5.036, -3.561], [-5.036, -2.518, -3.561], [-2.518, -5.036, -3.561], [-2.518, -2.518, -3.561], [-2.518, 0.0, -3.561], [0.0, 0.0, -3.561], [-5.036, -3.777, -2.67], [-5.036, -1.259, -2.67], [-2.518, -3.777, -2.67], [-2.518, -1.259, -2.67], [-5.036, -6.294, -2.67], [-2.518, -6.294, -2.67], [-3.777, -6.294, -1.78], [-3.777, -3.777, -1.78], [-6.294, -6.294, -1.78], [-6.294, -3.777, -1.78], [-1.259, -1.259, -1.78], [-3.777, -1.259, -1.78], [-3.777, -5.036, -0.89], [-3.777, -2.518, -0.89], [-6.294, -5.036, -0.89], [-1.259, -2.518, -0.89], [-1.259, 0.0, -0.89], [-3.777, 0.0, -0.89], [-2.518, -7.553, 0.0], [-2.518, -5.036, 0.0], [-5.036, -7.553, 0.0], [-5.036, -5.036, 0.0], [-5.036, -2.518, 0.0], [-2.518, -2.518, 0.0], [-2.518, -6.294, 0.89], [-2.518, -3.777, 0.89], [-5.036, -6.294, 0.89], [-5.036, -3.777, 0.89], [-5.036, -1.259, 0.89], [-2.518, -1.259, 0.89], [-3.777, -1.259, 1.78], [-6.294, -6.294, 1.78], [-1.259, -1.259, 1.78], [-3.777, -6.294, 1.78], [-3.777, -3.777, 1.78], [-1.259, -3.777, 1.78], [-6.294, -7.553, 2.67], [-6.294, -5.036, 2.67], [-3.777, -7.553, 2.67], [-3.777, -5.036, 2.67], [-3.777, -2.518, 2.67], [-1.259, -2.518, 2.67], [-2.518, -2.518, 3.561], [-5.036, -7.553, 3.561], [-5.036, -2.518, 3.561], [-2.518, -7.553, 3.561], [-2.518, -5.036, 3.561], [-5.036, -5.036, 3.561], [-5.036, -3.776, 4.455], [-2.52, -3.777, 4.443], [-5.035, -6.294, 4.46], [-2.521, -1.26, 4.442], [-5.038, -1.258, 4.451], [-2.516, -6.296, 4.447], [-1.277, -3.781, 5.338], [-1.276, -1.262, 5.338], [-3.762, -3.781, 5.34], [-3.76, -6.296, 5.34], [-6.309, -6.296, 5.34], [-3.765, -1.26, 5.339], [-3.766, -2.521, 6.227], [-1.274, -2.523, 6.227], [-6.312, -5.038, 6.23], [-3.759, -7.554, 6.226], [-3.763, -5.038, 6.231], [-6.308, -7.553, 6.227], [-2.516, -7.553, 7.17], [-5.038, -2.514, 7.064], [-2.52, -5.035, 7.171], [-2.52, -2.52, 7.171], [-5.038, -5.035, 7.071], [-2.523, -0.001, 7.176], [-2.521, -6.291, 8.095], [-5.042, -1.258, 7.921], [-2.523, -3.777, 8.101], [-5.038, -3.775, 7.917], [-5.037, -6.295, 7.918], [-2.526, -1.259, 8.097], [-3.874, -6.295, 8.909], [-6.202, -6.292, 8.905], [-3.881, -3.778, 8.912], [-1.164, -3.78, 8.909], [-1.175, -1.261, 8.91], [-3.876, -1.258, 8.909], [-4.236, -2.517, 9.718], [-4.236, -7.557, 9.715], [-5.848, -2.52, 9.718], [-0.808, -5.037, 9.715], [-5.848, -7.551, 9.718], [-4.231, -5.04, 9.72], [-3.809, -2.516, 10.726], [-3.809, -7.556, 10.726], [-6.272, -5.032, 10.722], [-3.807, 0.005, 10.722], [-1.24, -2.518, 10.729], [-3.806, -5.036, 10.729], [-0.888, -2.56, 13.508], [-4.238, -7.596, 13.509], [-5.08, -5.078, 13.51], [-3.412, -1.946, 13.79], [-2.572, -4.464, 13.791], [-6.766, -6.982, 13.792], [-0.297, -1.038, 15.561], [-3.654, -6.073, 15.561], [-4.493, -3.555, 15.561], [-1.999, -2.908, 15.856], [-2.838, -0.391, 15.856], [-6.195, -5.426, 15.857], [-3.006, -4.527, 17.674], [-3.846, -2.009, 17.674], [-2.167, -7.044, 17.674], [-5.566, -3.875, 18.026], [-1.369, -1.358, 18.026], [-4.726, -6.393, 18.026], [-1.546, -5.502, 19.801], [-2.385, -2.985, 19.801], [-3.225, -0.467, 19.801], [-4.105, -4.843, 20.141], [-4.944, -2.326, 20.141], [-3.265, -7.361, 20.141], [-5.12, -6.47, 21.916], [-5.959, -3.952, 21.916], [-1.763, -1.435, 21.916], [-2.643, -5.819, 22.269], [-3.482, -3.301, 22.269], [-4.321, -0.784, 22.269], [-9.211, -13.47, -15.02], [-5.016, -10.953, -15.017], [-5.855, -8.435, -15.019], [-6.718, -12.822, -14.725], [-3.362, -7.787, -14.725], [-7.558, -10.305, -14.724], [-8.636, -11.916, -12.949], [-7.795, -14.434, -12.951], [-4.44, -9.399, -12.949], [-5.287, -13.819, -12.674], [-6.128, -11.302, -12.668], [-6.965, -8.783, -12.671], [-8.788, -13.845, -9.831], [-6.315, -13.847, -9.84], [-6.322, -11.336, -9.842], [-3.755, -8.814, -9.844], [-6.326, -8.811, -9.837], [-8.79, -11.333, -9.844], [-8.357, -13.844, -8.826], [-3.328, -8.816, -8.838], [-6.745, -13.847, -8.832], [-6.75, -8.812, -8.828], [-8.361, -11.33, -8.837], [-6.748, -11.332, -8.83], [-6.389, -10.072, -8.02], [-3.683, -10.072, -8.023], [-3.682, -7.56, -8.021], [-6.39, -12.59, -8.018], [-8.717, -15.098, -8.018], [-8.716, -12.584, -8.018], [-5.035, -10.067, -7.213], [-5.034, -7.56, -7.211], [-7.554, -12.586, -7.028], [-5.036, -12.582, -7.204], [-7.555, -10.069, -7.027], [-5.036, -15.098, -7.206], [-5.035, -8.814, -6.285], [-7.551, -13.844, -6.18], [-5.036, -11.322, -6.279], [-5.035, -13.844, -6.278], [-7.554, -11.33, -6.175], [-7.554, -8.813, -6.174], [-6.279, -13.847, -5.338], [-6.282, -8.814, -5.336], [-3.79, -8.812, -5.336], [-8.825, -13.848, -5.339], [-6.284, -11.331, -5.336], [-3.788, -11.33, -5.335], [-8.822, -12.589, -4.45], [-3.788, -7.554, -4.449], [-6.284, -12.589, -4.449], [-6.283, -7.556, -4.449], [-3.788, -10.07, -4.45], [-6.282, -10.072, -4.449], [-7.553, -12.589, -3.561], [-7.553, -10.071, -3.561], [-5.035, -12.589, -3.561], [-5.035, -10.071, -3.561], [-5.035, -7.553, -3.561], [-2.518, -7.553, -3.561], [-7.553, -11.33, -2.67], [-7.553, -8.812, -2.67], [-5.035, -11.33, -2.67], [-5.035, -8.812, -2.67], [-7.553, -13.848, -2.67], [-5.035, -13.848, -2.67], [-6.294, -13.848, -1.78], [-6.294, -11.33, -1.78], [-8.812, -13.848, -1.78], [-8.812, -11.33, -1.78], [-3.777, -8.812, -1.78], [-6.294, -8.812, -1.78], [-6.294, -12.589, -0.89], [-6.294, -10.071, -0.89], [-8.812, -12.589, -0.89], [-3.777, -10.071, -0.89], [-3.777, -7.553, -0.89], [-6.294, -7.553, -0.89], [-5.035, -15.106, 0.0], [-5.035, -12.589, 0.0], [-7.553, -15.106, 0.0], [-7.553, -12.589, 0.0], [-7.553, -10.071, 0.0], [-5.035, -10.071, 0.0], [-5.035, -13.848, 0.89], [-5.035, -11.33, 0.89], [-7.553, -13.848, 0.89], [-7.553, -11.33, 0.89], [-7.553, -8.812, 0.89], [-5.035, -8.812, 0.89], [-6.294, -8.812, 1.78], [-8.812, -13.848, 1.78], [-3.777, -8.812, 1.78], [-6.294, -13.848, 1.78], [-6.294, -11.33, 1.78], [-3.777, -11.33, 1.78], [-8.812, -15.106, 2.67], [-8.812, -12.589, 2.67], [-6.294, -15.106, 2.67], [-6.294, -12.589, 2.67], [-6.294, -10.071, 2.67], [-3.777, -10.071, 2.67], [-5.035, -10.071, 3.561], [-7.553, -15.106, 3.561], [-7.553, -10.071, 3.561], [-5.035, -15.106, 3.561], [-5.035, -12.589, 3.561], [-7.553, -12.589, 3.561], [-7.552, -11.329, 4.442], [-5.034, -11.33, 4.453], [-7.556, -13.847, 4.442], [-5.034, -8.812, 4.459], [-7.552, -8.811, 4.447], [-5.037, -13.848, 4.45], [-3.759, -11.328, 5.338], [-3.761, -8.812, 5.339], [-6.308, -11.325, 5.339], [-6.31, -13.849, 5.338], [-8.8, -13.846, 5.339], [-6.308, -8.811, 5.34], [-6.309, -10.07, 6.23], [-3.758, -10.071, 6.229], [-8.801, -12.586, 6.228], [-6.31, -15.109, 6.229], [-6.31, -12.587, 6.224], [-8.807, -15.106, 6.23], [-5.041, -15.108, 7.069], [-7.552, -10.072, 7.171], [-5.04, -12.591, 7.062], [-5.034, -10.071, 7.069], [-7.554, -12.586, 7.17], [-5.033, -7.555, 7.064], [-5.042, -13.849, 7.918], [-7.548, -8.815, 8.094], [-5.037, -11.33, 7.915], [-7.556, -11.33, 8.099], [-7.561, -13.847, 8.096], [-5.034, -8.813, 7.919], [-6.21, -13.847, 8.906], [-8.913, -13.846, 8.907], [-6.197, -11.327, 8.908], [-3.88, -11.325, 8.908], [-3.868, -8.814, 8.905], [-6.198, -8.812, 8.909], [-5.841, -10.07, 9.718], [-5.851, -15.106, 9.715], [-9.264, -10.067, 9.718], [-4.233, -12.586, 9.714], [-9.27, -15.105, 9.716], [-5.848, -12.59, 9.715], [-6.271, -10.072, 10.725], [-6.277, -15.104, 10.726], [-8.837, -12.584, 10.718], [-6.282, -7.548, 10.722], [-3.798, -10.072, 10.728], [-6.279, -12.59, 10.721], [-3.403, -10.115, 13.51], [-6.76, -15.148, 13.51], [-7.598, -12.632, 13.513], [-5.928, -9.498, 13.793], [-5.09, -12.017, 13.792], [-9.286, -14.534, 13.792], [-2.814, -8.59, 15.561], [-6.173, -13.626, 15.562], [-7.012, -11.108, 15.562], [-4.517, -10.461, 15.859], [-5.355, -7.944, 15.858], [-8.714, -12.979, 15.859], [-5.524, -12.08, 17.675], [-6.363, -9.562, 17.674], [-4.685, -14.598, 17.674], [-8.083, -11.428, 18.027], [-3.887, -8.911, 18.026], [-7.244, -13.946, 18.026], [-4.064, -13.056, 19.801], [-4.903, -10.538, 19.801], [-5.742, -8.02, 19.801], [-6.622, -12.397, 20.142], [-7.462, -9.879, 20.141], [-5.783, -14.914, 20.141], [-7.637, -14.024, 21.916], [-8.477, -11.506, 21.916], [-4.28, -8.988, 21.916], [-5.16, -13.373, 22.269], [-6.0, -10.854, 22.268], [-6.839, -8.336, 22.269]]}, "structure_relaxed_in_r2scan": {"lattice_angstrom": [[-5.035, 0.0, 0.0], [-5.035, -15.106, 0.0], [1.442, 3.512, 39.308]], "species": ["Os", "Os", "Os", "Os", "Os", "Os", "Os", "Os", "Os", "Os", "Os", "Os", "H", "H", "H", "H", "H", "H", "C", "C", "C", "C", "C", "C", "C", "C", "C", "C", "C", "C", "C", "C", "C", "C", "C", "C", "C", "C", "C", "C", "C", "C", "C", "C", "C", "C", "C", "C", "C", "C", "C", "C", "C", "C", "C", "C", "C", "C", "C", "C", "C", "C", "C", "C", "C", "C", "C", "C", "C", "C", "C", "C", "C", "C", "C", "C", "C", "C", "C", "C", "C", "C", "C", "C", "C", "C", "C", "C", "C", "C", "C", "C", "C", "C", "C", "C", "C", "C", "C", "C", "C", "C", "C", "C", "C", "C", "C", "C", "C", "C", "C", "C", "C", "C", "C", "C", "C", "C", "C", "C", "C", "C", "C", "C", "C", "C", "C", "C", "C", "C", "C", "C", "C", "C", "C", "C", "C", "C", "C", "C", "C", "C", "C", "C", "C", "C", "C", "C", "C", "C", "H", "H", "H", "H", "H", "H", "Os", "Os", "Os", "Os", "Os", "Os", "Os", "Os", "Os", "Os", "Os", "Os", "Os", "Os", "Os", "Os", "Os", "Os", "Os", "Os", "Os", "Os", "Os", "Os", "Os", "Os", "Os", "Os", "Os", "Os", "Os", "Os", "Os", "Os", "Os", "Os", "Os", "Os", "Os", "Os", "Os", "Os", "H", "H", "H", "H", "H", "H", "C", "C", "C", "C", "C", "C", "C", "C", "C", "C", "C", "C", "C", "C", "C", "C", "C", "C", "C", "C", "C", "C", "C", "C", "C", "C", "C", "C", "C", "C", "C", "C", "C", "C", "C", "C", "C", "C", "C", "C", "C", "C", "C", "C", "C", "C", "C", "C", "C", "C", "C", "C", "C", "C", "C", "C", "C", "C", "C", "C", "C", "C", "C", "C", "C", "C", "C", "C", "C", "C", "C", "C", "C", "C", "C", "C", "C", "C", "C", "C", "C", "C", "C", "C", "C", "C", "C", "C", "C", "C", "C", "C", "C", "C", "C", "C", "C", "C", "C", "C", "C", "C", "C", "C", "C", "C", "C", "C", "C", "C", "C", "C", "C", "C", "C", "C", "C", "C", "C", "C", "C", "C", "C", "C", "C", "C", "C", "C", "C", "C", "C", "C", "H", "H", "H", "H", "H", "H", "Os", "Os", "Os", "Os", "Os", "Os", "Os", "Os", "Os", "Os", "Os", "Os", "Os", "Os", "Os", "Os", "Os", "Os", "Os", "Os", "Os", "Os", "Os", "Os", "Os", "Os", "Os", "Os", "Os", "Os"], "cartesian_positions_angstrom": [[-6.714, -5.92, -15.132], [-2.518, -3.402, -15.131], [-3.357, -0.885, -15.133], [-4.223, -5.282, -14.813], [-0.866, -0.246, -14.815], [-5.063, -2.764, -14.813], [-6.085, -4.352, -13.06], [-5.246, -6.87, -13.062], [-1.887, -1.834, -13.061], [-2.727, -6.27, -12.787], [-3.566, -3.751, -12.785], [-4.403, -1.233, -12.786], [-6.321, -6.289, -9.837], [-3.763, -6.293, -9.841], [-3.755, -3.776, -9.841], [-1.288, -1.256, -9.84], [-3.754, -1.257, -9.844], [-6.319, -3.775, -9.84], [-6.748, -6.291, -8.83], [-1.708, -1.257, -8.829], [-3.334, -6.292, -8.833], [-3.328, -1.257, -8.834], [-6.742, -3.775, -8.831], [-3.326, -3.774, -8.831], [-3.686, -2.515, -8.024], [-1.352, -2.517, -8.02], [-1.352, 0.004, -8.022], [-3.688, -5.033, -8.023], [-6.392, -7.55, -8.021], [-6.388, -5.034, -8.021], [-2.52, -2.517, -7.029], [-2.519, 0.002, -7.03], [-5.038, -5.034, -7.214], [-2.52, -5.033, -7.028], [-5.036, -2.517, -7.216], [-2.526, -7.551, -7.03], [-2.52, -1.257, -6.178], [-5.038, -6.293, -6.287], [-2.52, -3.774, -6.178], [-2.52, -6.293, -6.178], [-5.038, -3.775, -6.287], [-5.036, -1.258, -6.288], [-3.793, -6.293, -5.341], [-3.792, -1.258, -5.34], [-1.246, -1.258, -5.341], [-6.283, -6.293, -5.34], [-3.792, -3.775, -5.341], [-1.248, -3.776, -5.341], [-6.28, -5.034, -4.451], [-1.245, 0.001, -4.451], [-3.791, -5.034, -4.452], [-3.79, 0.002, -4.451], [-1.245, -2.516, -4.452], [-3.79, -2.517, -4.451], [-5.036, -5.036, -3.561], [-5.036, -2.518, -3.561], [-2.518, -5.036, -3.561], [-2.518, -2.518, -3.561], [-2.518, 0.0, -3.561], [0.0, 0.0, -3.561], [-5.036, -3.777, -2.67], [-5.036, -1.259, -2.67], [-2.518, -3.777, -2.67], [-2.518, -1.259, -2.67], [-5.036, -6.294, -2.67], [-2.518, -6.294, -2.67], [-3.777, -6.294, -1.78], [-3.777, -3.777, -1.78], [-6.294, -6.294, -1.78], [-6.294, -3.777, -1.78], [-1.259, -1.259, -1.78], [-3.777, -1.259, -1.78], [-3.777, -5.036, -0.89], [-3.777, -2.518, -0.89], [-6.294, -5.036, -0.89], [-1.259, -2.518, -0.89], [-1.259, 0.0, -0.89], [-3.777, 0.0, -0.89], [-2.518, -7.553, 0.0], [-2.518, -5.036, 0.0], [-5.036, -7.553, 0.0], [-5.036, -5.036, 0.0], [-5.036, -2.518, 0.0], [-2.518, -2.518, 0.0], [-2.518, -6.294, 0.89], [-2.518, -3.777, 0.89], [-5.036, -6.294, 0.89], [-5.036, -3.777, 0.89], [-5.036, -1.259, 0.89], [-2.518, -1.259, 0.89], [-3.777, -1.259, 1.78], [-6.294, -6.294, 1.78], [-1.259, -1.259, 1.78], [-3.777, -6.294, 1.78], [-3.777, -3.777, 1.78], [-1.259, -3.777, 1.78], [-6.294, -7.553, 2.67], [-6.294, -5.036, 2.67], [-3.777, -7.553, 2.67], [-3.777, -5.036, 2.67], [-3.777, -2.518, 2.67], [-1.259, -2.518, 2.67], [-2.518, -2.518, 3.561], [-5.036, -7.553, 3.561], [-5.036, -2.518, 3.561], [-2.518, -7.553, 3.561], [-2.518, -5.036, 3.561], [-5.036, -5.036, 3.561], [-5.032, -3.776, 4.456], [-2.514, -3.777, 4.446], [-5.034, -6.294, 4.455], [-2.515, -1.259, 4.448], [-5.035, -1.259, 4.458], [-2.515, -6.294, 4.444], [-1.27, -3.777, 5.341], [-1.272, -1.258, 5.342], [-3.758, -3.776, 5.341], [-3.759, -6.294, 5.339], [-6.307, -6.293, 5.341], [-3.76, -1.258, 5.339], [-3.759, -2.516, 6.228], [-1.268, -2.517, 6.228], [-6.308, -5.035, 6.232], [-3.765, -7.553, 6.231], [-3.759, -5.035, 6.229], [-6.313, -7.553, 6.231], [-2.521, -7.552, 7.177], [-5.031, -2.517, 7.068], [-2.517, -5.036, 7.178], [-2.513, -2.517, 7.175], [-5.032, -5.035, 7.067], [-2.512, 0.001, 7.177], [-2.521, -6.295, 8.103], [-5.031, -1.259, 7.919], [-2.516, -3.776, 8.103], [-5.033, -3.776, 7.917], [-5.041, -6.292, 7.92], [-2.514, -1.259, 8.103], [-3.871, -6.294, 8.911], [-6.209, -6.291, 8.912], [-3.866, -3.777, 8.91], [-1.165, -3.772, 8.91], [-1.165, -1.256, 8.911], [-3.863, -1.259, 8.91], [-4.223, -2.517, 9.718], [-4.237, -7.553, 9.719], [-5.842, -2.514, 9.722], [-0.813, -5.033, 9.72], [-5.858, -7.552, 9.722], [-4.227, -5.034, 9.72], [-3.799, -2.518, 10.726], [-3.806, -7.552, 10.728], [-6.277, -5.036, 10.727], [-3.797, 0.001, 10.725], [-1.237, -2.516, 10.732], [-3.801, -5.035, 10.728], [-0.96, -2.552, 13.625], [-4.314, -7.588, 13.625], [-5.154, -5.07, 13.628], [-3.475, -1.953, 13.9], [-2.635, -4.47, 13.902], [-6.83, -6.988, 13.9], [-0.3, -1.023, 15.653], [-3.658, -6.058, 15.653], [-4.496, -3.54, 15.654], [-2.005, -2.902, 15.971], [-2.845, -0.385, 15.97], [-6.202, -5.42, 15.971], [-3.004, -4.523, 17.783], [-3.843, -2.005, 17.783], [-2.165, -7.041, 17.783], [-5.553, -3.876, 18.123], [-1.357, -1.358, 18.123], [-4.714, -6.394, 18.123], [-1.523, -5.498, 19.895], [-2.363, -2.981, 19.895], [-3.202, -0.463, 19.895], [-4.076, -4.847, 20.251], [-4.915, -2.329, 20.251], [-3.236, -7.364, 20.251], [-5.081, -6.469, 22.024], [-5.921, -3.952, 22.024], [-1.725, -1.434, 22.024], [-2.595, -5.823, 22.364], [-3.434, -3.305, 22.364], [-4.274, -0.787, 22.364], [-9.232, -13.473, -15.132], [-5.036, -10.955, -15.131], [-5.875, -8.438, -15.132], [-6.741, -12.835, -14.814], [-3.384, -7.8, -14.814], [-7.581, -10.317, -14.814], [-8.603, -11.905, -13.06], [-7.763, -14.423, -13.063], [-4.406, -9.387, -13.061], [-5.244, -13.824, -12.787], [-6.083, -11.306, -12.785], [-6.921, -8.787, -12.787], [-8.789, -13.844, -9.836], [-6.322, -13.845, -9.842], [-6.322, -11.33, -9.84], [-3.759, -8.81, -9.838], [-6.319, -8.81, -9.839], [-8.792, -11.328, -9.843], [-8.366, -13.846, -8.827], [-3.335, -8.811, -8.829], [-6.746, -13.846, -8.832], [-6.75, -8.81, -8.831], [-8.37, -11.329, -8.834], [-6.75, -11.329, -8.829], [-6.39, -10.069, -8.023], [-3.69, -10.072, -8.022], [-3.693, -7.551, -8.022], [-6.389, -12.588, -8.022], [-8.722, -15.107, -8.022], [-8.724, -12.586, -8.021], [-5.04, -10.071, -7.216], [-5.042, -7.552, -7.215], [-7.557, -12.587, -7.028], [-5.039, -12.589, -7.214], [-7.559, -10.07, -7.03], [-5.037, -15.106, -7.215], [-5.038, -8.811, -6.289], [-7.554, -13.847, -6.179], [-5.04, -11.329, -6.288], [-5.038, -13.848, -6.287], [-7.557, -11.328, -6.177], [-7.556, -8.81, -6.181], [-6.283, -13.847, -5.341], [-6.284, -8.811, -5.342], [-3.793, -8.811, -5.342], [-8.827, -13.846, -5.342], [-6.284, -11.329, -5.341], [-3.795, -11.329, -5.341], [-8.827, -12.588, -4.452], [-3.79, -7.552, -4.452], [-6.28, -12.588, -4.452], [-6.281, -7.552, -4.451], [-3.79, -10.07, -4.451], [-6.281, -10.07, -4.451], [-7.553, -12.589, -3.561], [-7.553, -10.071, -3.561], [-5.035, -12.589, -3.561], [-5.035, -10.071, -3.561], [-5.035, -7.553, -3.561], [-2.518, -7.553, -3.561], [-7.553, -11.33, -2.67], [-7.553, -8.812, -2.67], [-5.035, -11.33, -2.67], [-5.035, -8.812, -2.67], [-7.553, -13.848, -2.67], [-5.035, -13.848, -2.67], [-6.294, -13.848, -1.78], [-6.294, -11.33, -1.78], [-8.812, -13.848, -1.78], [-8.812, -11.33, -1.78], [-3.777, -8.812, -1.78], [-6.294, -8.812, -1.78], [-6.294, -12.589, -0.89], [-6.294, -10.071, -0.89], [-8.812, -12.589, -0.89], [-3.777, -10.071, -0.89], [-3.777, -7.553, -0.89], [-6.294, -7.553, -0.89], [-5.035, -15.106, 0.0], [-5.035, -12.589, 0.0], [-7.553, -15.106, 0.0], [-7.553, -12.589, 0.0], [-7.553, -10.071, 0.0], [-5.035, -10.071, 0.0], [-5.035, -13.848, 0.89], [-5.035, -11.33, 0.89], [-7.553, -13.848, 0.89], [-7.553, -11.33, 0.89], [-7.553, -8.812, 0.89], [-5.035, -8.812, 0.89], [-6.294, -8.812, 1.78], [-8.812, -13.848, 1.78], [-3.777, -8.812, 1.78], [-6.294, -13.848, 1.78], [-6.294, -11.33, 1.78], [-3.777, -11.33, 1.78], [-8.812, -15.106, 2.67], [-8.812, -12.589, 2.67], [-6.294, -15.106, 2.67], [-6.294, -12.589, 2.67], [-6.294, -10.071, 2.67], [-3.777, -10.071, 2.67], [-5.035, -10.071, 3.561], [-7.553, -15.106, 3.561], [-7.553, -10.071, 3.561], [-5.035, -15.106, 3.561], [-5.035, -12.589, 3.561], [-7.553, -12.589, 3.561], [-7.554, -11.33, 4.446], [-5.036, -11.33, 4.457], [-7.549, -13.847, 4.448], [-5.036, -8.812, 4.455], [-7.554, -8.812, 4.444], [-5.032, -13.848, 4.458], [-3.762, -11.328, 5.342], [-3.762, -8.811, 5.34], [-6.31, -11.33, 5.341], [-6.305, -13.848, 5.341], [-8.793, -13.847, 5.34], [-6.31, -8.811, 5.34], [-6.314, -10.07, 6.23], [-3.766, -10.07, 6.232], [-8.798, -12.588, 6.229], [-6.302, -15.106, 6.231], [-6.308, -12.589, 6.228], [-8.792, -15.106, 6.228], [-5.028, -15.106, 7.069], [-7.557, -10.069, 7.178], [-5.036, -12.588, 7.068], [-5.04, -10.069, 7.068], [-7.552, -12.587, 7.174], [-5.039, -7.552, 7.069], [-5.032, -13.847, 7.919], [-7.559, -8.81, 8.104], [-5.04, -11.328, 7.916], [-7.555, -11.329, 8.103], [-7.548, -13.846, 8.103], [-5.044, -8.811, 7.92], [-6.2, -13.847, 8.911], [-8.899, -13.845, 8.908], [-6.205, -11.332, 8.912], [-3.871, -11.326, 8.908], [-3.873, -8.813, 8.911], [-6.211, -8.811, 8.912], [-5.854, -10.07, 9.721], [-5.84, -15.105, 9.72], [-9.271, -10.071, 9.719], [-4.226, -12.587, 9.715], [-9.255, -15.105, 9.717], [-5.846, -12.588, 9.723], [-6.276, -10.07, 10.731], [-6.265, -15.105, 10.732], [-8.839, -12.588, 10.724], [-6.282, -7.553, 10.73], [-3.808, -10.07, 10.73], [-6.268, -12.586, 10.733], [-3.478, -10.107, 13.624], [-6.832, -15.14, 13.625], [-7.673, -12.623, 13.627], [-5.994, -9.506, 13.9], [-5.154, -12.024, 13.903], [-9.348, -14.541, 13.902], [-2.818, -8.576, 15.652], [-6.175, -13.612, 15.654], [-7.014, -11.093, 15.654], [-4.524, -10.455, 15.972], [-5.362, -7.938, 15.97], [-8.72, -12.973, 15.972], [-5.522, -12.076, 17.783], [-6.361, -9.558, 17.783], [-4.683, -14.594, 17.783], [-8.071, -11.429, 18.124], [-3.875, -8.911, 18.123], [-7.232, -13.947, 18.123], [-4.041, -13.052, 19.895], [-4.881, -10.534, 19.895], [-5.72, -8.016, 19.895], [-6.593, -12.4, 20.251], [-7.433, -9.882, 20.251], [-5.754, -14.918, 20.251], [-7.599, -14.023, 22.023], [-8.438, -11.505, 22.023], [-4.242, -8.987, 22.023], [-5.113, -13.376, 22.364], [-5.952, -10.858, 22.364], [-6.791, -8.34, 22.364]]}}], "notes_on_the_results": {"notes": ["at hole barriers under 0.59 eV the Fermi level is inside r²SCAN's own valence band, whose holes may hold the barrier up"]}, "run_times": ["structure search with the learned potential PET-MAD, 3 runs (186 to 232 atoms): 1,683 to 1,790 s each on 16 vCPUs (AMD EPYC).", "r²SCAN relaxation in our DFT code, 2 runs (186 to 232 atoms): 253 to 499 s each on 16 vCPUs (AMD EPYC).", "r²SCAN single point in our DFT code (232 atoms): 981 s on 16 vCPUs (AMD EPYC).", "relaxation with the learned potential PET-MAD (372 atoms): 70 s on 16 vCPUs (Intel Xeon).", "r²SCAN relaxation in our DFT code (372 atoms): 2,749 s on 16 vCPUs (Intel Xeon).", "r²SCAN single point in our DFT code (372 atoms): 948 s on 16 vCPUs (Intel Xeon)."]}